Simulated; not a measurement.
{"formula": "YCoSb", "space_group": "Pnma", "property": "a calculation that gave no result", "of": {"calculation": "magnetocrystalline anisotropy", "settings": {"functional": "r2SCAN", "self-consistent": false}}, "method": {"name": "magnetocrystalline anisotropy, for the crystal as relaxed in r²SCAN", "program": "dft"}, "notes": ["The remaining notes are on the crystal's structure and ground state.", "r²SCAN puts the magnetic metals Cr, Fe and Co too low in energy beside many of their compounds, so one that has been made can seem unstable, most of all where that element is among its competing phases.", "r²SCAN can give a metal moments that are too large, or that the real one lacks, and can choose the wrong order."], "structure": {"cell": {"a": 7.25, "b": 4.486, "c": 7.463}, "sites": [["Y", "4c", 0.0151, 0.25, 0.2046], ["Co", "4c", 0.3447, 0.25, 0.9392], ["Sb", "4c", 0.2126, 0.25, 0.6034]], "relaxed_in": "r²SCAN", "starting_structure": "a calculated one from the Alexandria database"}, "ground_state": {"method": "r²SCAN", "program": "dft", "energy_above_hull_meV_per_atom": 235, "magnetic_order": "ferromagnetic"}, "notes_on_the_results": {"notes": ["The anisotropy is not settled, since spin–orbit coupling cants the spins or mixes the levels too strongly for second variation to hold. Second variation gives K = 0.316 MJ/m³, which isn't given as a value. Spin–orbit coupling is added to the collinear state by second variation. In r²SCAN the spin moments within atomic spheres are Y −0.12, Co 1.33, Sb 0.04 μB. The net spin moment gives μ₀M = 0.19 T. The finest k-mesh has 1,800 points, with 137 empty bands and a smearing of 0.1 eV."]}, "run_times": {"this_calculation": ["r²SCAN single point with force-theorem magnetic anisotropy, 2 runs (12 atoms, 225 k-points, spin-polarised): 92 s and 5.6 min (1,800-point k-mesh for the non-self-consistent bands) on 16 vCPUs (Intel Xeon).", "pymatgen, Ewald sums of magnetic dipoles: 1 s on 4 vCPUs (AMD EPYC).", "Together these used 1.9 vCPU-hours."]}}